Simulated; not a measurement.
{"formula": "RbKPbF6", "space_group": "P-31c", "property": "spin–orbit splittings at the band edges", "method": {"name": "r²SCAN with spin–orbit coupling", "program": "dft", "known_error": "In our tests on 11 semiconductors with no atom heavier than tellurium, r²SCAN's split-off energies were typically 5% under the measured ones (in Carrier and Wei, arXiv:cond-mat/0403409), while its gaps are usually too narrow, and its spin splittings have had only one test against measurement (Sakano et al., arXiv:1205.3005)."}, "notes": ["The bands, and so the gap, were made self-consistent with spin–orbit coupling, with no atom moved.", "The crystal has an inversion, which with time reversal keeps every level twofold, so no band's spins are split.", "The remaining notes are on the crystal's structure and ground state.", "The gap of a halide in r²SCAN is typically 25 to 35% too narrow, by our tests."], "values": {"r²SCAN_gap_without_the_coupling_eV": 4.59, "r²SCAN_gap_with_the_coupling_eV": 4.6, "valence_top_at": "Γ", "conduction_bottom_at": "Γ", "valence_spin_splitting_meV": 0, "valence_spin_splitting_coefficient_α_eV_Å": 0, "conduction_spin_splitting_meV": 0, "conduction_spin_splitting_coefficient_α_eV_Å": 0}, "structure": {"cell": {"a": 6.509, "c": 10.339}, "sites": [["Rb", "2b", 0, 0, 0], ["K", "2c", "1/3", "2/3", 0.25], ["Pb", "2d", "2/3", "1/3", 0.25], ["F", "12i", 0.0651, 0.4017, 0.6393]], "relaxed_in": "r²SCAN", "starting_structure": "a calculated one from the Alexandria database"}, "ground_state": {"method": "r²SCAN", "program": "dft", "energy_above_hull_meV_per_atom": 28, "magnetic_order": "none"}, "notes_on_the_results": {"notes": ["Without the coupling, neither edge is a threefold level that lies clear of the other bands, so no split-off energy is given."]}, "run_times": {"this_property": ["r²SCAN+SOC single point with band energies (18 atoms, 24 k-points, with a search for the band edges over many further k-points): 24 s on 16 vCPUs (Intel Xeon)."]}}